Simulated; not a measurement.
{"formula": "CaMo2O7", "space_group": "P2_1", "property": "Bader charges", "method": {"name": "r²SCAN, with Bader's analysis of the density", "program": "our DFT code", "known_error": "In our tests on over 100 crystals, our DFT code's and VASP's mean charges of an element differed by 0.01 e in the median, and by about 0.3 e at most, in perchlorates, where our DFT code's match a calculation with all the electrons."}, "notes": ["Sites are numbered by element in the order of the structure's list, and are given only where an element's atoms differ by 0.05 e or more.", "A Bader charge is not an oxidation state: in a salt it's usually smaller, and in an alloy it also counts how the atoms share the space.", "Our own script averages the atoms' charges, and gives any maximum of the density on a bond between two like atoms of a non-metal or metalloid to those atoms.", "The remaining notes are on the crystal's structure and ground state.", "In a wide-gap oxide of Ti, V, Nb, Ta, Mo or W, the gap in r²SCAN is typically 0 to 15% below the measured edge of absorption, by our tests."], "values": {"mean_charges_e": {"Ca": 1.67, "Mo": 2.72, "O": -1.02}, "charges_of_unlike_sites_e": {"O1": -1.03, "O2": -1.04, "O3": -1.06, "O4": -1.04, "O5": -0.85, "O6": -0.99, "O7": -1.1}, "mean_basin_volumes_Å3": {"Ca": 12.1, "Mo": 11.7, "O": 19.2}}, "structure": {"cell": {"a": 6.99, "b": 7.333, "c": 7.359, "beta": 100.93}, "sites": [["Ca", "2a", 0.1264, 0, 0.0391], ["Mo", "2a", 0.2429, 0.1082, 0.5648], ["Mo", "2a", 0.3541, 0.5095, 0.0878], ["O", "2a", 0.1019, 0.0457, 0.7267], ["O", "2a", 0.1699, 0.9959, 0.3533], ["O", "2a", 0.1865, 0.6843, 0.012], ["O", "2a", 0.2056, 0.3163, 0.0663], ["O", "2a", 0.2274, 0.3369, 0.5315], ["O", "2a", 0.4765, 0.9905, 0.0546], ["O", "2a", 0.4925, 0.548, 0.3247]], "relaxed_in": "r²SCAN", "starting_structure": "a calculated one from the Alexandria database"}, "ground_state": {"method": "r²SCAN", "program": "our DFT code", "energy_above_hull_meV_per_atom": 98, "magnetic_order": "none"}, "notes_on_the_results": {"notes": ["The basins leave out 8% of the cell, where the density is under 0.001 electrons per bohr³."]}, "run_times": {"this_property": ["Our DFT code, r²SCAN single point with Bader charges (20 atoms, 120 k-points): 16 s on 16 vCPUs (AMD EPYC)."]}}